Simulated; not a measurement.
{"formula": "AgBSe2", "space_group": "Cm", "property": "refractive index and optical absorption", "method": {"name": "r²SCAN+rVV10 by independent particles, moved to HSE06's gap, without excitons, local fields, phonons or spin–orbit coupling", "program": "dft", "known_error": "In our tests on 54 crystals with direct gaps over 1.2 eV, it missed the refractive index measured below the gap by 3% on average, while Abbe numbers were about a quarter too high, and absorption near the edge was often only half the measured."}, "notes": ["Local fields, which are strong in a molecule or a molecular ion, would lower the index most along its bonds, and can halve the birefringence.", "The onsets share the error of HSE06's gap. In our tests on 80 compounds of Cu or Ag, HSE06 missed the measured gap by 0.35 eV on average, and was usually too narrow.", "The remaining notes are on the crystal's structure and ground state.", "r²SCAN+rVV10 puts Cu's and Ag's filled d levels too high, so such a compound's gap is typically 0.6 to 1.1 eV too narrow, and can close."], "caution": "The crystal's structure or ground state is in some doubt; see the notes after the results.", "values": {"refractive_index_at_long_wavelengths": 2.5, "electronic_permittivity": 6.26, "refractive_index_at_589_nm": 2.84, "refractive_index_at_589_nm_by_polarisation": {"at 7° from c": 2.73, "along b": 2.76, "nearly perpendicular to the bc plane": 3.02}, "birefringence_at_long_wavelengths": 0.232, "birefringence_at_589_nm": 0.292, "abbe_number": null, "onset_of_direct_absorption_at_1_per_μm_eV": 1.88, "onset_above_band_gap_eV": 0.01, "onset_of_direct_absorption_at_10_per_μm_eV": 3.03, "direct_absorption_at_589_nm_per_μm": 4.3, "efficiency_of_an_ideal_solar_cell_0.5_μm_thick_by_direct_absorption_percent": 24.9}, "structure": {"cell": {"a": 8.932, "b": 10.663, "c": 4.495, "beta": 119.1}, "sites": [["Ag", "4b", 0, 0.2708, 0], ["B", "4b", 0.1223, 0.112, 0.7381], ["Se", "2a", 0.2894, 0, 0.1037], ["Se", "2a", 0.9365, 0, 0.4234], ["Se", "4b", 0.1708, 0.2839, 0.6652]], "relaxed_in": "r²SCAN+rVV10", "starting_structure": "a calculated one from the Alexandria database"}, "ground_state": {"method": "r²SCAN+rVV10", "program": "dft", "energy_above_hull_meV_per_atom": 122, "magnetic_order": "none"}, "notes_on_the_results": {"notes": ["Every transition is moved up by 0.64 eV, which makes the least direct gap 1.87 eV, as in HSE06. That is also its band gap.", "The transition across r²SCAN+rVV10's least direct gap, at Γ, is allowed: its Kane energy 2|p|²/m is 2.61 eV, as a mean over polarisations.", "Some polarisation reaches 1 per μm at 1.87 eV, and at 2.81 eV all of them do, a spread of 0.94 eV. The first polarisation lies at 53° from c and the last along b, 90° apart.", "Up to 9 eV, the mean ε₂, smoothed by 0.1 eV, has peaks of 7.0 at 4.1 eV, 5.3 at 6.1 eV and 6.6 at 7.6 eV.", "Light of 589 nm lies above the direct gap, so the index there is the real part of a complex one, which we haven't tested and which can change fast with the wavelength. The mean index doesn't rise from 656 nm to 486, where it is 2.87 and 2.77, so it has no Abbe number.", "Sunlight (AM1.5G) offers 17.8 mA/cm² above the band gap of 1.87 eV, of which a film 500 nm thick on a mirror, with no reflection at its front, absorbs 17.3. With only the radiative loss of a perfect absorber with that gap, a film's efficiency would be 24.9%.", "The remaining notes are on the crystal's structure and ground state.", "Another structure of this formula, one built by analogy with a form of CuBSe₂, in space group I-42d, lies 76 meV per atom below the crystal."]}, "run_times": {"this_property": ["HSE06 single point with band energies (8 atoms, 90 k-points, bands at 2 k-points): 24 s on 16 vCPUs (AMD EPYC).", "r²SCAN+rVV10 single point with independent-particle optics (8 atoms, 90 k-points, 90 bands, k·p interpolation between the k-points): 59 s on 4 vCPUs (AMD EPYC).", "r²SCAN+rVV10 single point with independent-particle optics (8 atoms, 90 k-points, 1 k-point for the optics, 13 empty bands): 35 s on 4 vCPUs (AMD EPYC).", "Together these used 13 vCPU-minutes."]}}